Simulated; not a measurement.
{"formula": "TaOI2", "space_group": "C2/m", "property": "point defect", "of": {"defect": "S on O's site"}, "method": {"name": "HSE06 supercell at one k-point, with the atoms held where r²SCAN+rVV10 left them after a search in PBEsol, and corrected for its size", "program": "VASP 6.6.1, with our DFT code for the band gap and the permittivities, and pydefect 0.10.1 for the correction", "known_error": "This sort of defect wasn't checked systematically, but donors' levels deeper than 0.1 eV were 0.3 eV from measured ones on average, and anion vacancies' 0.5 eV."}, "notes": ["Charges from +2 to −2 were calculated, in a supercell of 48 atoms whose images lie 10.9 Å apart. There, at one mean-value k-point, away from Γ, VASP relaxed 16 defect structures with PBEsol, and then, with r²SCAN+rVV10, the best at each charge that the defect held. A relaxation stops, often at its first step in the second functional, once it is predicted to gain under 4 meV more in the first or 8 meV in the second, and that gain is counted. One that runs out of steps may have up to 50 meV left. The size correction (after Kumagai and Oba) uses a static permittivity of 6 to 43 by axis.", "An electron that might trap itself beside it wasn't sought. Only the nearest neighbours are listed, so longer bonds may be left out.", "The remaining notes are on the crystal's structure and ground state.", "The gap of a halide in r²SCAN+rVV10 is typically 25 to 35% too narrow, by our tests."], "caution": "Some of these results are doubtful; see the notes after them.", "values": {"host_band_gap_eV": 1.68, "stable_charges": null, "transition_levels": [{"charges": "+1/0", "above_valence_band_eV": null, "below_conduction_band_eV": null}, {"charges": "0/-1", "above_valence_band_eV": 1.65, "below_conduction_band_eV": 0.03}]}, "structure": {"cell": {"a": 15.443, "b": 3.864, "c": 7.461, "beta": 105.29}, "sites": [["Ta", "4i", 0.0004, 0, 0.2945], ["O", "4i", 0.5007, 0, 0.2874], ["I", "4i", 0.1263, 0, 0.0679], ["I", "4i", 0.1547, 0, 0.5863]], "relaxed_in": "r²SCAN+rVV10", "starting_structure": "a measured one from the Crystallography Open Database"}, "ground_state": {"method": "r²SCAN+rVV10", "program": "our DFT code", "energy_above_hull_meV_per_atom": 0, "magnetic_order": "none"}, "notes_on_the_results": {"notes": ["VASP then ran HSE06 on five of the defect's structures and on the perfect cell, with the atoms held. Those are the states that were stable in r²SCAN or might become so, and the hybrid hasn't tested any other charge. The valence-band top is the perfect cell's highest level, moved by r²SCAN's step from its k-point to the true top, and the gap of 1.7 eV is HSE06's by our DFT code. These values leave out spin–orbit coupling, which narrows the ground state's gap by 0.04 eV.", "The study in r²SCAN has these doubts. A hole traps itself beside it by 0.35 eV, and in the perfect crystal by 0.29 eV, so the defect hardly binds it, and the energy and levels at a charge of +1 aren't counted. The hybrid ran only on its structures, so a level beside a charge of +1 isn't settled here either.", "As the Fermi level rises through the gap, the defect's charge seems to go from +1 to 0, then −1. (+1/0) isn't settled, and came out 0.38 eV above the valence-band top and 1.30 eV below the conduction-band bottom. (0/−1) lies 1.65 eV above the valence-band top and 0.03 eV below the conduction-band bottom.", "Counting from the valence-band top, the study from r²SCAN+rVV10's energies, in the same gap, has (+1/0) at 0.35 eV; (0/−1) at 1.59 eV. That study's energy at a charge of +1 isn't plain r²SCAN's, whose self-interaction tends to spread a carrier. The trapped hole's energy is taken from its orbital, as calculated in the same structure without that carrier. Not all of that study's levels are settled.", "At a charge of 0, it has 2 Ta at 2.22 Å, where O had 2 Ta at 1.93 Å, and lies 0.5 Å off the site. At a charge of −1, with one unpaired electron and 62% of the atoms' spin on three Ta, it has 2 Ta at 2.21 Å, where O had 2 Ta at 1.93 Å, and lies 0.5 Å off the site. At a charge of +1, with one unpaired electron and 85% of the atoms' spin on two Ta, it has 2 Ta at 2.24 Å, where O had 2 Ta at 1.93 Å, and lies 0.6 Å off the site.", "With self-interaction taken out, the study in r²SCAN traps a hole 0.35 eV from the valence-band top, at a charge of +1. Methods can differ by half an eV or more on such a carrier, even on one structure.", "The level (0/−1) lies so near the conduction-band bottom that the charge −1 may not be stable."]}, "run_times": {"this_property": ["Our DFT code, r²SCAN single point (8 atoms, 48 k-points): 9 s on 4 vCPUs (Intel Xeon Platinum 8375C).", "Our DFT code, r²SCAN single point (8 atoms, 200 k-points): 3 s on one H100 GPU.", "Our DFT code, r²SCAN single point with band energies, 4 runs (8 atoms): from 5 s (48 k-points, bands at 10 k-points) to 16 s (48 k-points, bands at 109 k-points) on 4 vCPUs, summing to 38 s.", "Our DFT code, HSE06 single point with band energies (8 atoms, 80 k-points, bands at 4 k-points): 2.5 min on 16 vCPUs (AMD EPYC).", "Our DFT code, r²SCAN DFPT Γ-point phonons, permittivity and Born charges with their ground state (8 atoms, 120 k-points, further k-points of its own for the field's response): 5 s on one H100 GPU.", "pydefect, finite-size charge corrections, 34 runs: 2 to 5 s each on 4 vCPUs (Intel Xeon), summing to 81 s.", "Its runs, timed or not, include those on the perfect crystal, and the semilocal search for the defect's structures."]}}